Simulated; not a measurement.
{"material": "amorphous Ga₀.₈La₀.₂O₁.₅ on GaN", "family": "amorphous insulators on GaN and silicon carbide", "design": {"channel": "GaN", "host": "Ga", "guest": "La", "share": 0.2, "nitrogen": 0}, "what": "one periodic stack of amorphous Ga₀.₈La₀.₂O₁.₅ and GaN(0001), with two interfaces", "formula": "Ga160La10H18N120O84", "method": "Quenched from the melt with the learned potential PET-MAD, and partly relaxed in r²SCAN with the channel's inner planes held. The barriers use this stack's line-up, HSE06 edges for the channel, and dielectric-dependent PBE0 edges for the vibrating glass. The channel is two mirrored halves, whose backs are capped with hydrogen and face each other across a gap.", "check_against_measurements": {"summary": "Barriers for holes were compared with 18 photoemission values from three groups, mostly of simple oxides on GaN. A change of insulator within one group's values was 0.63 eV off, against 1.03 eV for predicting no change, but among the metal oxides alone it was hardly better than predicting no change. Barriers for electrons failed the same check (1.6 eV off, no better than no change), and oxynitrides, the interface's own dipole and the other properties are unchecked.", "properties": {"barrier for holes": {"bar": "missed, with an error in a change of 0.63 eV, where 0.5 was allowed and predicting no change gives 1.03", "least_change_taken_as_resolved": "0.65 eV"}}, "failed": {"barrier for electrons": "an error in a change of 1.63 eV, against a bar of 0.50 and 1.60 for predicting no change"}}, "known_limit": "Against 12 measured cases on GaN and SiC, ten of this method's conduction edges were within about 0.8 eV, as often high as low. MgO's was about 3 eV too low, and that of an oxide of Al and Ti 1.5 eV too high. So a change in the barrier for electrons between insulators was no better than predicting none.", "caveats": ["By our own rule, a cell is partly crystallised if its cations' strongest Bragg peak is over half a perfect crystal's. Glassy ones have 0.15 to 0.4 of it, and some lie between.", "The hybrid's gaps of these glasses can miss those of real films by about 2 eV either way. Silica's is 9.9 eV against a measured 8.9 (Afanas'ev and Stesmans, 2000), and MgO's barriers on GaN are 2.3 eV for holes and 0.1 for electrons, against a measured 1.2 and 2.8 (Supardan and colleagues, 2019)."], "against_photoemission": "This very pair wasn't compared. In the check's Ga₂O₃ on GaN, the insulator's conduction edge over the channel's valence edge is 0.38 eV below one group's measured value, and the barrier for holes is within 0.1 eV of one group's measured value. This design may miss by another amount.", "quench_ps": 13.8, "partly_crystallised": false, "strongest_bragg_peak_of_the_cations": 0.164, "barriers_ev": {"electrons": 1.073, "holes": 0.828}, "r2scan_gap_at_one_k_point_ev": 2.018, "largest_force_left_ev_angstrom": 0.112, "structure_from_learned_potential": {"lattice_angstrom": [[9.567, 5.524, 0.0], [-9.567, 5.524, 0.0], [0.0, 0.0, 47.051]], "sites_fractional": [["Ga", 0.9922, 0.4979, 0.5958], ["Ga", 0.1715, 0.8439, 0.5972], ["Ga", 0.0034, 0.0069, 0.5942], ["Ga", 0.1714, 0.3361, 0.5943], ["Ga", 0.3314, 0.672, 0.6], ["Ga", 0.338, 0.1712, 0.5973], ["Ga", 0.5044, 0.5099, 0.5988], ["Ga", 0.6655, 0.8354, 0.5947], ["Ga", 0.5019, 0.0022, 0.5946], ["Ga", 0.6768, 0.3426, 0.5913], ["Ga", 0.8367, 0.671, 0.5959], ["Ga", 0.8355, 0.1691, 0.5957], ["N", 0.1633, 0.6687, 0.585], ["N", 0.3388, 0.008, 0.5822], ["N", 0.174, 0.1698, 0.5817], ["N", 0.3363, 0.5082, 0.584], ["N", 0.4966, 0.8334, 0.5827], ["N", 0.505, 0.3403, 0.5844], ["N", 0.6674, 0.6683, 0.5823], ["N", 0.8331, 0.0031, 0.5814], ["N", 0.6705, 0.172, 0.5826], ["N", 0.8348, 0.5085, 0.5799], ["N", 0.005, 0.8395, 0.5825], ["N", 0.0028, 0.3348, 0.5825], ["Ga", 0.1669, 0.6672, 0.5422], ["Ga", 0.3334, 0.0011, 0.541], ["Ga", 0.1677, 0.1666, 0.5406], ["Ga", 0.3345, 0.5023, 0.5419], ["Ga", 0.499, 0.8321, 0.5412], ["Ga", 0.4994, 0.3345, 0.5414], ["Ga", 0.6666, 0.6662, 0.5413], ["Ga", 0.8331, 1.0, 0.5405], ["Ga", 0.6674, 0.1666, 0.5404], ["Ga", 0.8344, 0.5022, 0.5394], ["Ga", 0.0009, 0.8338, 0.5412], ["Ga", 0.0003, 0.3333, 0.541], ["N", 0.0, 0.5, 0.5275], ["N", 0.1667, 0.8333, 0.5275], ["N", 0.0, 0.0, 0.5275], ["N", 0.1667, 0.3333, 0.5275], ["N", 0.3333, 0.6667, 0.5275], ["N", 0.3333, 0.1667, 0.5275], ["N", 0.5, 0.5, 0.5275], ["N", 0.6667, 0.8333, 0.5275], ["N", 0.5, 0.0, 0.5275], ["N", 0.6667, 0.3333, 0.5275], ["N", 0.8333, 0.6667, 0.5275], ["N", 0.8333, 0.1667, 0.5275], ["Ga", 0.0, 0.5, 0.4859], ["Ga", 0.1667, 0.8333, 0.4859], ["Ga", 0.0, 0.0, 0.4859], ["Ga", 0.1667, 0.3333, 0.4859], ["Ga", 0.3333, 0.6667, 0.4859], ["Ga", 0.3333, 0.1667, 0.4859], ["Ga", 0.5, 0.5, 0.4859], ["Ga", 0.6667, 0.8333, 0.4859], ["Ga", 0.5, 0.0, 0.4859], ["Ga", 0.6667, 0.3333, 0.4859], ["Ga", 0.8333, 0.6667, 0.4859], ["Ga", 0.8333, 0.1667, 0.4859], ["N", 0.1667, 0.6667, 0.4723], ["N", 0.3333, 1.0, 0.4723], ["N", 0.1667, 0.1667, 0.4723], ["N", 0.3333, 0.5, 0.4723], ["N", 0.5, 0.8333, 0.4723], ["N", 0.5, 0.3333, 0.4723], ["N", 0.6667, 0.6667, 0.4723], ["N", 0.8333, 1.0, 0.4723], ["N", 0.6667, 0.1667, 0.4723], ["N", 0.8333, 0.5, 0.4723], ["N", 0.0, 0.8333, 0.4723], ["N", 1.0, 0.3333, 0.4723], ["Ga", 0.1667, 0.6667, 0.4307], ["Ga", 0.3333, 1.0, 0.4307], ["Ga", 0.1667, 0.1667, 0.4307], ["Ga", 0.3333, 0.5, 0.4307], ["Ga", 0.5, 0.8333, 0.4307], ["Ga", 0.5, 0.3333, 0.4307], ["Ga", 0.6667, 0.6667, 0.4307], ["Ga", 0.8333, 1.0, 0.4307], ["Ga", 0.6667, 0.1667, 0.4307], ["Ga", 0.8333, 0.5, 0.4307], ["Ga", 0.0, 0.8333, 0.4307], ["Ga", 1.0, 0.3333, 0.4307], ["N", 0.0, 0.5, 0.4171], ["N", 0.1667, 0.8333, 0.4171], ["N", 0.0, 0.0, 0.4171], ["N", 0.1667, 0.3333, 0.4171], ["N", 0.3333, 0.6667, 0.4171], ["N", 0.3333, 0.1667, 0.4171], ["N", 0.5, 0.5, 0.4171], ["N", 0.6667, 0.8333, 0.4171], ["N", 0.5, 0.0, 0.4171], ["N", 0.6667, 0.3333, 0.4171], ["N", 0.8333, 0.6667, 0.4171], ["N", 0.8333, 0.1667, 0.4171], ["Ga", 0.0, 0.5, 0.3755], ["Ga", 0.1667, 0.8333, 0.3755], ["Ga", 0.0, 0.0, 0.3755], ["Ga", 0.1667, 0.3333, 0.3755], ["Ga", 0.3333, 0.6667, 0.3755], ["Ga", 0.3333, 0.1667, 0.3755], ["Ga", 0.5, 0.5, 0.3755], ["Ga", 0.6667, 0.8333, 0.3755], ["Ga", 0.5, 0.0, 0.3755], ["Ga", 0.6667, 0.3333, 0.3755], ["Ga", 0.8333, 0.6667, 0.3755], ["Ga", 0.8333, 0.1667, 0.3755], ["N", 0.1667, 0.6667, 0.3619], ["N", 0.3333, 1.0, 0.3619], ["N", 0.1667, 0.1667, 0.3619], ["N", 0.3333, 0.5, 0.3619], ["N", 0.5, 0.8333, 0.3619], ["N", 0.5, 0.3333, 0.3619], ["N", 0.6667, 0.6667, 0.3619], ["N", 0.8333, 1.0, 0.3619], ["N", 0.6667, 0.1667, 0.3619], ["N", 0.8333, 0.5, 0.3619], ["N", 0.0, 0.8333, 0.3619], ["N", 1.0, 0.3333, 0.3619], ["H", 0.3333, 1.0, 0.3402], ["H", 0.1667, 0.1667, 0.3402], ["H", 0.3333, 0.5, 0.3402], ["H", 0.5, 0.8333, 0.3402], ["H", 0.6667, 0.6667, 0.3402], ["H", 0.6667, 0.1667, 0.3402], ["H", 0.8333, 0.5, 0.3402], ["H", 0.0, 0.8333, 0.3402], ["H", 1.0, 0.3333, 0.3402], ["Ga", 0.0045, 0.5009, 0.9986], ["Ga", 0.1718, 0.8305, 0.0022], ["Ga", 0.9994, 0.9991, 0.0013], ["Ga", 0.168, 0.3303, 0.9998], ["Ga", 0.3354, 0.6637, 0.0012], ["Ga", 0.336, 0.1653, 0.0023], ["Ga", 0.4967, 0.4938, 0.9984], ["Ga", 0.6673, 0.8298, 0.0004], ["Ga", 0.5036, 0.9985, 0.001], ["Ga", 0.6677, 0.3301, 0.0002], ["Ga", 0.8395, 0.6688, 0.9971], ["Ga", 0.8325, 0.1644, 0.0002], ["N", 0.1693, 0.6637, 0.0146], ["N", 0.3368, 0.9989, 0.0144], ["N", 0.1675, 0.1637, 0.0142], ["N", 0.3342, 0.4967, 0.0139], ["N", 0.5016, 0.8311, 0.0141], ["N", 0.5025, 0.3326, 0.0139], ["N", 0.6678, 0.661, 0.0117], ["N", 0.833, 0.9976, 0.0141], ["N", 0.6679, 0.1656, 0.0143], ["N", 0.8353, 0.5001, 0.0121], ["N", 0.0034, 0.8332, 0.0132], ["N", 0.0008, 0.3318, 0.0127], ["Ga", 0.1667, 0.6655, 0.0556], ["Ga", 0.334, 0.9999, 0.0558], ["Ga", 0.1666, 0.1665, 0.0555], ["Ga", 0.3338, 0.4993, 0.0551], ["Ga", 0.5003, 0.833, 0.0554], ["Ga", 0.5009, 0.3341, 0.0553], ["Ga", 0.667, 0.6653, 0.0542], ["Ga", 0.8331, 0.9998, 0.0554], ["Ga", 0.667, 0.1668, 0.0554], ["Ga", 0.834, 0.5005, 0.0542], ["Ga", 0.9998, 0.8329, 0.055], ["Ga", 0.0002, 0.3335, 0.0546], ["N", 0.0, 0.5, 0.0688], ["N", 0.1667, 0.8333, 0.0688], ["N", 0.0, 0.0, 0.0688], ["N", 0.1667, 0.3333, 0.0688], ["N", 0.3333, 0.6667, 0.0688], ["N", 0.3333, 0.1667, 0.0688], ["N", 0.5, 0.5, 0.0688], ["N", 0.6667, 0.8333, 0.0688], ["N", 0.5, 0.0, 0.0688], ["N", 0.6667, 0.3333, 0.0688], ["N", 0.8333, 0.6667, 0.0688], ["N", 0.8333, 0.1667, 0.0688], ["Ga", 0.0, 0.5, 0.1104], ["Ga", 0.1667, 0.8333, 0.1104], ["Ga", 0.0, 0.0, 0.1104], ["Ga", 0.1667, 0.3333, 0.1104], ["Ga", 0.3333, 0.6667, 0.1104], ["Ga", 0.3333, 0.1667, 0.1104], ["Ga", 0.5, 0.5, 0.1104], ["Ga", 0.6667, 0.8333, 0.1104], ["Ga", 0.5, 0.0, 0.1104], ["Ga", 0.6667, 0.3333, 0.1104], ["Ga", 0.8333, 0.6667, 0.1104], ["Ga", 0.8333, 0.1667, 0.1104], ["N", 0.1667, 0.6667, 0.124], ["N", 0.3333, 1.0, 0.124], ["N", 0.1667, 0.1667, 0.124], ["N", 0.3333, 0.5, 0.124], ["N", 0.5, 0.8333, 0.124], ["N", 0.5, 0.3333, 0.124], ["N", 0.6667, 0.6667, 0.124], ["N", 0.8333, 1.0, 0.124], ["N", 0.6667, 0.1667, 0.124], ["N", 0.8333, 0.5, 0.124], ["N", 0.0, 0.8333, 0.124], ["N", 1.0, 0.3333, 0.124], ["Ga", 0.1667, 0.6667, 0.1656], ["Ga", 0.3333, 1.0, 0.1656], ["Ga", 0.1667, 0.1667, 0.1656], ["Ga", 0.3333, 0.5, 0.1656], ["Ga", 0.5, 0.8333, 0.1656], ["Ga", 0.5, 0.3333, 0.1656], ["Ga", 0.6667, 0.6667, 0.1656], ["Ga", 0.8333, 1.0, 0.1656], ["Ga", 0.6667, 0.1667, 0.1656], ["Ga", 0.8333, 0.5, 0.1656], ["Ga", 0.0, 0.8333, 0.1656], ["Ga", 1.0, 0.3333, 0.1656], ["N", 0.0, 0.5, 0.1792], ["N", 0.1667, 0.8333, 0.1792], ["N", 0.0, 0.0, 0.1792], ["N", 0.1667, 0.3333, 0.1792], ["N", 0.3333, 0.6667, 0.1792], ["N", 0.3333, 0.1667, 0.1792], ["N", 0.5, 0.5, 0.1792], ["N", 0.6667, 0.8333, 0.1792], ["N", 0.5, 0.0, 0.1792], ["N", 0.6667, 0.3333, 0.1792], ["N", 0.8333, 0.6667, 0.1792], ["N", 0.8333, 0.1667, 0.1792], ["Ga", 0.0, 0.5, 0.2208], ["Ga", 0.1667, 0.8333, 0.2208], ["Ga", 0.0, 0.0, 0.2208], ["Ga", 0.1667, 0.3333, 0.2208], ["Ga", 0.3333, 0.6667, 0.2208], ["Ga", 0.3333, 0.1667, 0.2208], ["Ga", 0.5, 0.5, 0.2208], ["Ga", 0.6667, 0.8333, 0.2208], ["Ga", 0.5, 0.0, 0.2208], ["Ga", 0.6667, 0.3333, 0.2208], ["Ga", 0.8333, 0.6667, 0.2208], ["Ga", 0.8333, 0.1667, 0.2208], ["N", 0.1667, 0.6667, 0.2344], ["N", 0.3333, 1.0, 0.2344], ["N", 0.1667, 0.1667, 0.2344], ["N", 0.3333, 0.5, 0.2344], ["N", 0.5, 0.8333, 0.2344], ["N", 0.5, 0.3333, 0.2344], ["N", 0.6667, 0.6667, 0.2344], ["N", 0.8333, 1.0, 0.2344], ["N", 0.6667, 0.1667, 0.2344], ["N", 0.8333, 0.5, 0.2344], ["N", 0.0, 0.8333, 0.2344], ["N", 1.0, 0.3333, 0.2344], ["H", 0.3333, 1.0, 0.2561], ["H", 0.1667, 0.1667, 0.2561], ["H", 0.3333, 0.5, 0.2561], ["H", 0.5, 0.8333, 0.2561], ["H", 0.6667, 0.6667, 0.2561], ["H", 0.6667, 0.1667, 0.2561], ["H", 0.8333, 0.5, 0.2561], ["H", 0.0, 0.8333, 0.2561], ["H", 1.0, 0.3333, 0.2561], ["O", 0.3417, 0.6543, 0.9617], ["Ga", 0.3357, 0.3429, 0.6523], ["O", 0.7239, 0.415, 0.8625], ["O", 0.2954, 0.9269, 0.7559], ["O", 0.327, 0.6893, 0.6398], ["O", 0.9921, 0.0116, 0.9611], ["Ga", 0.6912, 0.6224, 0.8276], ["Ga", 0.1212, 0.4637, 0.8821], ["Ga", 0.9401, 0.9483, 0.8319], ["O", 0.4733, 0.1247, 0.9191], ["Ga", 0.6878, 0.2714, 0.7082], ["Ga", 0.4979, 0.3126, 0.9431], ["La", 0.2864, 0.1157, 0.8226], ["O", 0.6671, 0.9659, 0.6858], ["O", 0.0924, 0.1449, 0.813], ["Ga", 0.9611, 0.462, 0.6635], ["Ga", 0.5076, 0.7943, 0.9385], ["Ga", 0.3335, 0.979, 0.9409], ["O", 0.2235, 0.6329, 0.8632], ["Ga", 0.8336, 0.9844, 0.7004], ["Ga", 0.281, 0.6206, 0.7461], ["Ga", 0.6702, 0.0815, 0.658], ["Ga", 0.0265, 0.4955, 0.7877], ["O", 0.4402, 0.033, 0.8029], ["O", 0.323, 0.9157, 0.8661], ["La", 0.6451, 0.7774, 0.7596], ["Ga", 0.1693, 0.1463, 0.9439], ["O", 0.339, 0.9242, 0.6842], ["O", 0.3183, 0.4407, 0.8226], ["O", 0.9321, 0.0744, 0.9076], ["O", 0.8181, 0.9967, 0.8487], ["O", 0.5664, 0.5473, 0.8586], ["O", 0.0995, 0.3022, 0.8642], ["O", 0.1791, 0.6579, 0.773], ["La", 0.9819, 0.126, 0.7683], ["O", 0.8488, 0.6866, 0.6343], ["O", 0.6504, 0.309, 0.9607], ["Ga", 0.7839, 0.278, 0.8727], ["O", 0.3619, 0.1915, 0.6385], ["Ga", 0.1826, 0.6498, 0.9388], ["O", 0.021, 0.5266, 0.9602], ["O", 0.9643, 0.5624, 0.8164], ["O", 0.3918, 0.5675, 0.7652], ["O", 0.0036, 0.1229, 0.6881], ["Ga", 0.652, 0.1279, 0.9376], ["Ga", 0.2312, 0.7663, 0.6588], ["O", 0.0581, 0.6975, 0.9135], ["La", 0.8401, 0.4866, 0.9254], ["Ga", 0.712, 0.4405, 0.7654], ["O", 0.6228, 0.378, 0.7277], ["La", 0.6223, 0.9936, 0.8264], ["O", 0.6032, 0.6955, 0.8071], ["Ga", 0.703, 0.1448, 0.7558], ["O", 0.8474, 0.4451, 0.695], ["O", 0.8901, 0.4293, 0.6284], ["La", 0.7806, 0.6279, 0.7057], ["O", 0.7598, 0.7862, 0.8958], ["O", 0.9094, 0.9083, 0.7918], ["O", 0.5637, 0.6189, 0.713], ["O", 0.7705, 0.2604, 0.9123], ["O", 0.3027, 0.3726, 0.6886], ["Ga", 0.3154, 0.4637, 0.9375], ["Ga", 0.5795, 0.6728, 0.8863], ["O", 0.6522, 0.2544, 0.7768], ["O", 0.1659, 0.9838, 0.9251], ["O", 0.4192, 0.2195, 0.8632], ["O", 0.8732, 0.7488, 0.8369], ["O", 0.5332, 0.0921, 0.7332], ["Ga", 0.5558, 0.3908, 0.8749], ["O", 0.1797, 0.3118, 0.9612], ["O", 0.4824, 0.5044, 0.638], ["O", 0.1355, 0.4973, 0.7231], ["Ga", 0.2994, 0.8425, 0.7928], ["La", 0.5155, 0.7099, 0.674], ["O", 0.4972, 0.9919, 0.9613], ["La", 0.981, 0.7555, 0.7762], ["O", 0.5391, 0.8047, 0.8679], ["Ga", 0.0011, 0.1817, 0.6514], ["O", 0.8057, 0.2581, 0.8324], ["Ga", 0.4078, 0.6072, 0.8063], ["O", 0.183, 0.4986, 0.9187], ["Ga", 0.7679, 0.9507, 0.8866], ["Ga", 0.4509, 0.0869, 0.8806], ["O", 0.7419, 0.623, 0.7573], ["Ga", 0.1167, 0.3222, 0.7035], ["Ga", 0.0023, 0.5519, 0.7214], ["O", 0.985, 0.0124, 0.6333], ["O", 0.9028, 0.4823, 0.7588], ["Ga", 0.3717, 0.7852, 0.88], ["O", 0.4619, 0.4504, 0.9596], ["O", 0.5993, 0.1903, 0.6738], ["O", 0.8451, 0.932, 0.7358], ["O", 0.4094, 0.7679, 0.7239], ["O", 0.1716, 0.299, 0.6326], ["O", 0.669, 0.8249, 0.6334], ["O", 0.4615, 0.6275, 0.9166], ["Ga", 0.7869, 0.4096, 0.8257], ["O", 0.7181, 0.0203, 0.7775], ["O", 0.1921, 0.825, 0.9625], ["Ga", 0.4512, 0.1215, 0.768], ["O", 0.9993, 0.7143, 0.7272], ["O", 0.8728, 0.6914, 0.958], ["O", 0.8112, 0.2174, 0.7248], ["O", 0.8038, 0.1403, 0.9614], ["O", 0.4159, 0.7779, 0.8049], ["O", 0.8281, 0.1479, 0.6354], ["Ga", 0.3826, 0.9185, 0.7225], ["Ga", 0.8395, 0.8393, 0.6444], ["O", 0.0824, 0.6367, 0.6772], ["O", 0.9536, 0.4554, 0.8793], ["La", 0.4012, 0.3873, 0.7372], ["O", 0.3657, 0.2223, 0.7734], ["O", 0.5146, 0.012, 0.6338], ["O", 0.0471, 0.3485, 0.7939], ["O", 0.0302, 0.3477, 0.6719], ["O", 0.1607, 0.8585, 0.8124], ["O", 0.2403, 0.2601, 0.9116], ["O", 0.6595, 0.965, 0.9183], ["O", 0.1571, 0.2679, 0.7372], ["O", 0.8011, 0.8203, 0.6818], ["O", 0.5911, 0.4217, 0.9124], ["La", 0.0648, 0.7303, 0.8591], ["Ga", 0.0348, 0.814, 0.9399], ["O", 0.3372, 0.157, 0.9619], ["Ga", 0.1325, 0.3206, 0.8251], ["O", 0.2226, 0.8929, 0.6349], ["Ga", 0.4028, 0.0625, 0.6555], ["Ga", 0.828, 0.0019, 0.9436], ["O", 0.614, 0.1032, 0.8683], ["O", 0.3536, 0.8126, 0.9195], ["Ga", 0.0981, 0.1521, 0.8854], ["O", 0.685, 0.4738, 0.8058], ["O", 0.0899, 0.0163, 0.8599], ["O", 0.6702, 0.8372, 0.9612]]}, "structure_after_r2scan": {"lattice_angstrom": [[9.567, 5.524, 0.0], [-9.567, 5.524, 0.0], [0.0, 0.0, 47.051]], "sites_fractional": [["Ga", 0.9901, 0.4968, 0.596], ["Ga", 0.1695, 0.8425, 0.5974], ["Ga", 0.0014, 0.0054, 0.5947], ["Ga", 0.169, 0.3349, 0.5946], ["Ga", 0.3297, 0.6711, 0.6002], ["Ga", 0.3363, 0.17, 0.5976], ["Ga", 0.5024, 0.5084, 0.5991], ["Ga", 0.6633, 0.8339, 0.5949], ["Ga", 0.4999, 0.0012, 0.5948], ["Ga", 0.6769, 0.3426, 0.5925], ["Ga", 0.8352, 0.6699, 0.5959], ["Ga", 0.8325, 0.167, 0.596], ["N", 0.1619, 0.6677, 0.585], ["N", 0.3369, 0.0069, 0.5823], ["N", 0.1722, 0.1687, 0.5819], ["N", 0.3343, 0.5069, 0.5841], ["N", 0.4949, 0.8327, 0.5827], ["N", 0.5041, 0.3391, 0.5847], ["N", 0.6654, 0.667, 0.5824], ["N", 0.8315, 0.0019, 0.5815], ["N", 0.6687, 0.1712, 0.5827], ["N", 0.8336, 0.5077, 0.5799], ["N", 0.0036, 0.839, 0.5825], ["N", 0.0004, 0.3333, 0.5827], ["Ga", 0.1666, 0.667, 0.5424], ["Ga", 0.3332, 0.0011, 0.5412], ["Ga", 0.1675, 0.1664, 0.5408], ["Ga", 0.3343, 0.5023, 0.5421], ["Ga", 0.4987, 0.8321, 0.5414], ["Ga", 0.4996, 0.3345, 0.5418], ["Ga", 0.6663, 0.666, 0.5414], ["Ga", 0.833, 0.9999, 0.5407], ["Ga", 0.6672, 0.1667, 0.5407], ["Ga", 0.834, 0.502, 0.5396], ["Ga", 0.0007, 0.8339, 0.5413], ["Ga", 0.0001, 0.3332, 0.5412], ["N", 0.0, 0.5, 0.5275], ["N", 0.1667, 0.8333, 0.5275], ["N", 0.0, 0.0, 0.5275], ["N", 0.1667, 0.3333, 0.5275], ["N", 0.3333, 0.6667, 0.5275], ["N", 0.3333, 0.1667, 0.5275], ["N", 0.5, 0.5, 0.5275], ["N", 0.6667, 0.8333, 0.5275], ["N", 0.5, 0.0, 0.5275], ["N", 0.6667, 0.3333, 0.5275], ["N", 0.8333, 0.6667, 0.5275], ["N", 0.8333, 0.1667, 0.5275], ["Ga", 0.0, 0.5, 0.4859], ["Ga", 0.1667, 0.8333, 0.4859], ["Ga", 0.0, 0.0, 0.4859], ["Ga", 0.1667, 0.3333, 0.4859], ["Ga", 0.3333, 0.6667, 0.4859], ["Ga", 0.3333, 0.1667, 0.4859], ["Ga", 0.5, 0.5, 0.4859], ["Ga", 0.6667, 0.8333, 0.4859], ["Ga", 0.5, 0.0, 0.4859], ["Ga", 0.6667, 0.3333, 0.4859], ["Ga", 0.8333, 0.6667, 0.4859], ["Ga", 0.8333, 0.1667, 0.4859], ["N", 0.1667, 0.6667, 0.4723], ["N", 0.3333, 1.0, 0.4723], ["N", 0.1667, 0.1667, 0.4723], ["N", 0.3333, 0.5, 0.4723], ["N", 0.5, 0.8333, 0.4723], ["N", 0.5, 0.3333, 0.4723], ["N", 0.6667, 0.6667, 0.4723], ["N", 0.8333, 1.0, 0.4723], ["N", 0.6667, 0.1667, 0.4723], ["N", 0.8333, 0.5, 0.4723], ["N", 0.0, 0.8333, 0.4723], ["N", 1.0, 0.3333, 0.4723], ["Ga", 0.1667, 0.6667, 0.4307], ["Ga", 0.3333, 1.0, 0.4307], ["Ga", 0.1667, 0.1667, 0.4307], ["Ga", 0.3333, 0.5, 0.4307], ["Ga", 0.5, 0.8333, 0.4307], ["Ga", 0.5, 0.3333, 0.4307], ["Ga", 0.6667, 0.6667, 0.4307], ["Ga", 0.8333, 1.0, 0.4307], ["Ga", 0.6667, 0.1667, 0.4307], ["Ga", 0.8333, 0.5, 0.4307], ["Ga", 0.0, 0.8333, 0.4307], ["Ga", 1.0, 0.3333, 0.4307], ["N", 0.0, 0.5, 0.4171], ["N", 0.1667, 0.8333, 0.4171], ["N", 0.0, 0.0, 0.4171], ["N", 0.1667, 0.3333, 0.4171], ["N", 0.3333, 0.6667, 0.4171], ["N", 0.3333, 0.1667, 0.4171], ["N", 0.5, 0.5, 0.4171], ["N", 0.6667, 0.8333, 0.4171], ["N", 0.5, 0.0, 0.4171], ["N", 0.6667, 0.3333, 0.4171], ["N", 0.8333, 0.6667, 0.4171], ["N", 0.8333, 0.1667, 0.4171], ["Ga", 0.0, 0.5, 0.3755], ["Ga", 0.1667, 0.8333, 0.3755], ["Ga", 0.0, 0.0, 0.3755], ["Ga", 0.1667, 0.3333, 0.3755], ["Ga", 0.3333, 0.6667, 0.3755], ["Ga", 0.3333, 0.1667, 0.3755], ["Ga", 0.5, 0.5, 0.3755], ["Ga", 0.6667, 0.8333, 0.3755], ["Ga", 0.5, 0.0, 0.3755], ["Ga", 0.6667, 0.3333, 0.3755], ["Ga", 0.8333, 0.6667, 0.3755], ["Ga", 0.8333, 0.1667, 0.3755], ["N", 0.1667, 0.6667, 0.3619], ["N", 0.3333, 1.0, 0.3619], ["N", 0.1667, 0.1667, 0.3619], ["N", 0.3333, 0.5, 0.3619], ["N", 0.5, 0.8333, 0.3619], ["N", 0.5, 0.3333, 0.3619], ["N", 0.6667, 0.6667, 0.3619], ["N", 0.8333, 1.0, 0.3619], ["N", 0.6667, 0.1667, 0.3619], ["N", 0.8333, 0.5, 0.3619], ["N", 0.0, 0.8333, 0.3619], ["N", 1.0, 0.3333, 0.3619], ["H", 0.3333, 1.0, 0.3402], ["H", 0.1667, 0.1667, 0.3402], ["H", 0.3333, 0.5, 0.3402], ["H", 0.5, 0.8333, 0.3402], ["H", 0.6667, 0.6667, 0.3402], ["H", 0.6667, 0.1667, 0.3402], ["H", 0.8333, 0.5, 0.3402], ["H", 0.0, 0.8333, 0.3402], ["H", 1.0, 0.3333, 0.3402], ["Ga", 0.0016, 0.4993, 0.9985], ["Ga", 0.169, 0.8288, 0.0022], ["Ga", 0.9967, 0.9983, 0.0012], ["Ga", 0.1657, 0.3288, 0.9999], ["Ga", 0.3325, 0.6618, 0.0013], ["Ga", 0.3333, 0.1638, 0.0021], ["Ga", 0.4944, 0.4924, 0.9987], ["Ga", 0.6647, 0.8285, 0.0004], ["Ga", 0.5009, 0.9971, 0.0009], ["Ga", 0.6652, 0.3292, 0.0002], ["Ga", 0.8368, 0.6676, 0.9973], ["Ga", 0.8294, 0.1626, 0.9998], ["N", 0.1667, 0.6621, 0.0146], ["N", 0.3343, 0.9975, 0.0144], ["N", 0.1655, 0.1624, 0.0143], ["N", 0.332, 0.4953, 0.0141], ["N", 0.4991, 0.8297, 0.0141], ["N", 0.4999, 0.3308, 0.0141], ["N", 0.6657, 0.6601, 0.012], ["N", 0.8305, 0.9964, 0.0142], ["N", 0.6656, 0.1644, 0.0142], ["N", 0.8332, 0.4989, 0.0123], ["N", 0.0013, 0.8324, 0.0133], ["N", 0.9982, 0.33, 0.0126], ["Ga", 0.1665, 0.6654, 0.0555], ["Ga", 0.3338, 0.9998, 0.0556], ["Ga", 0.1664, 0.1664, 0.0554], ["Ga", 0.3334, 0.4992, 0.0551], ["Ga", 0.5, 0.8329, 0.0553], ["Ga", 0.5006, 0.3338, 0.0552], ["Ga", 0.6667, 0.6652, 0.0541], ["Ga", 0.8327, 0.9998, 0.0553], ["Ga", 0.6667, 0.1667, 0.0553], ["Ga", 0.8336, 0.5004, 0.0542], ["Ga", 0.9995, 0.8329, 0.055], ["Ga", 0.9998, 0.3332, 0.0544], ["N", 0.0, 0.5, 0.0688], ["N", 0.1667, 0.8333, 0.0688], ["N", 0.0, 0.0, 0.0688], ["N", 0.1667, 0.3333, 0.0688], ["N", 0.3333, 0.6667, 0.0688], ["N", 0.3333, 0.1667, 0.0688], ["N", 0.5, 0.5, 0.0688], ["N", 0.6667, 0.8333, 0.0688], ["N", 0.5, 0.0, 0.0688], ["N", 0.6667, 0.3333, 0.0688], ["N", 0.8333, 0.6667, 0.0688], ["N", 0.8333, 0.1667, 0.0688], ["Ga", 0.0, 0.5, 0.1104], ["Ga", 0.1667, 0.8333, 0.1104], ["Ga", 0.0, 0.0, 0.1104], ["Ga", 0.1667, 0.3333, 0.1104], ["Ga", 0.3333, 0.6667, 0.1104], ["Ga", 0.3333, 0.1667, 0.1104], ["Ga", 0.5, 0.5, 0.1104], ["Ga", 0.6667, 0.8333, 0.1104], ["Ga", 0.5, 0.0, 0.1104], ["Ga", 0.6667, 0.3333, 0.1104], ["Ga", 0.8333, 0.6667, 0.1104], ["Ga", 0.8333, 0.1667, 0.1104], ["N", 0.1667, 0.6667, 0.124], ["N", 0.3333, 1.0, 0.124], ["N", 0.1667, 0.1667, 0.124], ["N", 0.3333, 0.5, 0.124], ["N", 0.5, 0.8333, 0.124], ["N", 0.5, 0.3333, 0.124], ["N", 0.6667, 0.6667, 0.124], ["N", 0.8333, 1.0, 0.124], ["N", 0.6667, 0.1667, 0.124], ["N", 0.8333, 0.5, 0.124], ["N", 0.0, 0.8333, 0.124], ["N", 1.0, 0.3333, 0.124], ["Ga", 0.1667, 0.6667, 0.1656], ["Ga", 0.3333, 1.0, 0.1656], ["Ga", 0.1667, 0.1667, 0.1656], ["Ga", 0.3333, 0.5, 0.1656], ["Ga", 0.5, 0.8333, 0.1656], ["Ga", 0.5, 0.3333, 0.1656], ["Ga", 0.6667, 0.6667, 0.1656], ["Ga", 0.8333, 1.0, 0.1656], ["Ga", 0.6667, 0.1667, 0.1656], ["Ga", 0.8333, 0.5, 0.1656], ["Ga", 0.0, 0.8333, 0.1656], ["Ga", 1.0, 0.3333, 0.1656], ["N", 0.0, 0.5, 0.1792], ["N", 0.1667, 0.8333, 0.1792], ["N", 0.0, 0.0, 0.1792], ["N", 0.1667, 0.3333, 0.1792], ["N", 0.3333, 0.6667, 0.1792], ["N", 0.3333, 0.1667, 0.1792], ["N", 0.5, 0.5, 0.1792], ["N", 0.6667, 0.8333, 0.1792], ["N", 0.5, 0.0, 0.1792], ["N", 0.6667, 0.3333, 0.1792], ["N", 0.8333, 0.6667, 0.1792], ["N", 0.8333, 0.1667, 0.1792], ["Ga", 0.0, 0.5, 0.2208], ["Ga", 0.1667, 0.8333, 0.2208], ["Ga", 0.0, 0.0, 0.2208], ["Ga", 0.1667, 0.3333, 0.2208], ["Ga", 0.3333, 0.6667, 0.2208], ["Ga", 0.3333, 0.1667, 0.2208], ["Ga", 0.5, 0.5, 0.2208], ["Ga", 0.6667, 0.8333, 0.2208], ["Ga", 0.5, 0.0, 0.2208], ["Ga", 0.6667, 0.3333, 0.2208], ["Ga", 0.8333, 0.6667, 0.2208], ["Ga", 0.8333, 0.1667, 0.2208], ["N", 0.1667, 0.6667, 0.2344], ["N", 0.3333, 1.0, 0.2344], ["N", 0.1667, 0.1667, 0.2344], ["N", 0.3333, 0.5, 0.2344], ["N", 0.5, 0.8333, 0.2344], ["N", 0.5, 0.3333, 0.2344], ["N", 0.6667, 0.6667, 0.2344], ["N", 0.8333, 1.0, 0.2344], ["N", 0.6667, 0.1667, 0.2344], ["N", 0.8333, 0.5, 0.2344], ["N", 0.0, 0.8333, 0.2344], ["N", 1.0, 0.3333, 0.2344], ["H", 0.3333, 1.0, 0.2561], ["H", 0.1667, 0.1667, 0.2561], ["H", 0.3333, 0.5, 0.2561], ["H", 0.5, 0.8333, 0.2561], ["H", 0.6667, 0.6667, 0.2561], ["H", 0.6667, 0.1667, 0.2561], ["H", 0.8333, 0.5, 0.2561], ["H", 0.0, 0.8333, 0.2561], ["H", 1.0, 0.3333, 0.2561], ["O", 0.3357, 0.6484, 0.9619], ["Ga", 0.3287, 0.3386, 0.6525], ["O", 0.7137, 0.406, 0.8624], ["O", 0.2845, 0.9205, 0.7565], ["O", 0.3228, 0.6879, 0.6399], ["O", 0.9872, 0.0122, 0.9614], ["Ga", 0.6798, 0.6141, 0.8273], ["Ga", 0.1118, 0.4562, 0.8823], ["Ga", 0.9275, 0.9376, 0.8321], ["O", 0.4673, 0.1185, 0.919], ["Ga", 0.6809, 0.268, 0.7084], ["Ga", 0.4922, 0.3096, 0.9433], ["La", 0.2741, 0.1075, 0.823], ["O", 0.6586, 0.9609, 0.6859], ["O", 0.0813, 0.1379, 0.8134], ["Ga", 0.9544, 0.4584, 0.6638], ["Ga", 0.5011, 0.7886, 0.9385], ["Ga", 0.3274, 0.9735, 0.9407], ["O", 0.215, 0.6252, 0.8635], ["Ga", 0.8242, 0.9775, 0.7004], ["Ga", 0.2709, 0.6138, 0.7465], ["Ga", 0.6633, 0.0778, 0.6583], ["Ga", 0.015, 0.4866, 0.7872], ["O", 0.4297, 0.0272, 0.8036], ["O", 0.3131, 0.9077, 0.8666], ["La", 0.6338, 0.7703, 0.76], ["Ga", 0.1637, 0.1423, 0.9436], ["O", 0.3323, 0.9196, 0.6845], ["O", 0.3021, 0.4375, 0.8241], ["O", 0.9173, 0.0627, 0.9073], ["O", 0.806, 0.9867, 0.8487], ["O", 0.5547, 0.5379, 0.8585], ["O", 0.0833, 0.2923, 0.8645], ["O", 0.1694, 0.6504, 0.7736], ["La", 0.9711, 0.117, 0.7684], ["O", 0.8439, 0.6828, 0.6342], ["O", 0.6455, 0.3092, 0.9609], ["Ga", 0.7759, 0.2717, 0.8726], ["O", 0.3565, 0.1879, 0.6387], ["Ga", 0.175, 0.6442, 0.9384], ["O", 0.0146, 0.5227, 0.9602], ["O", 0.9534, 0.5529, 0.8163], ["O", 0.3797, 0.5586, 0.7658], ["O", 0.9939, 0.1164, 0.6882], ["Ga", 0.6435, 0.1198, 0.9369], ["Ga", 0.2253, 0.7632, 0.6591], ["O", 0.0502, 0.6912, 0.9135], ["La", 0.8311, 0.4811, 0.9248], ["Ga", 0.7022, 0.4334, 0.7656], ["O", 0.6134, 0.3716, 0.728], ["La", 0.6127, 0.9876, 0.8262], ["O", 0.5911, 0.688, 0.8075], ["Ga", 0.6934, 0.1385, 0.7558], ["O", 0.8396, 0.4418, 0.6949], ["O", 0.8857, 0.4301, 0.6284], ["La", 0.7715, 0.6233, 0.7068], ["O", 0.7483, 0.7768, 0.8963], ["O", 0.8991, 0.8994, 0.7921], ["O", 0.5532, 0.6134, 0.7134], ["O", 0.7631, 0.2552, 0.9123], ["O", 0.2928, 0.3649, 0.6887], ["Ga", 0.3105, 0.4636, 0.9382], ["Ga", 0.5691, 0.6625, 0.8862], ["O", 0.6445, 0.2481, 0.7773], ["O", 0.1598, 0.9784, 0.9256], ["O", 0.4096, 0.2106, 0.8633], ["O", 0.8608, 0.7389, 0.8375], ["O", 0.5233, 0.0845, 0.7339], ["Ga", 0.5458, 0.3823, 0.8746], ["O", 0.1777, 0.3099, 0.9615], ["O", 0.4761, 0.5001, 0.6382], ["O", 0.1248, 0.4886, 0.7238], ["Ga", 0.2899, 0.8364, 0.7931], ["La", 0.5081, 0.7048, 0.6746], ["O", 0.4905, 0.9882, 0.9615], ["La", 0.9726, 0.7482, 0.7762], ["O", 0.5312, 0.7984, 0.8688], ["Ga", 0.9938, 0.1776, 0.6517], ["O", 0.7966, 0.251, 0.8325], ["Ga", 0.3956, 0.6004, 0.8066], ["O", 0.1759, 0.493, 0.9188], ["Ga", 0.7516, 0.9387, 0.8862], ["Ga", 0.4428, 0.0791, 0.8805], ["O", 0.7313, 0.6161, 0.7577], ["Ga", 0.1068, 0.3153, 0.7038], ["Ga", 0.9959, 0.5486, 0.7211], ["O", 0.9786, 0.0082, 0.6337], ["O", 0.8928, 0.4777, 0.7585], ["Ga", 0.362, 0.7779, 0.8801], ["O", 0.4581, 0.4478, 0.9602], ["O", 0.5909, 0.1856, 0.6743], ["O", 0.835, 0.9229, 0.7358], ["O", 0.3994, 0.7616, 0.7246], ["O", 0.1648, 0.2955, 0.6328], ["O", 0.6633, 0.8213, 0.6334], ["O", 0.4558, 0.6214, 0.9172], ["Ga", 0.7753, 0.4005, 0.8253], ["O", 0.7091, 0.0141, 0.7775], ["O", 0.1862, 0.8202, 0.9627], ["Ga", 0.4426, 0.1154, 0.7686], ["O", 0.9925, 0.7105, 0.7271], ["O", 0.8679, 0.6889, 0.9584], ["O", 0.802, 0.2121, 0.7249], ["O", 0.7954, 0.1341, 0.9614], ["O", 0.4069, 0.7728, 0.8051], ["O", 0.8216, 0.1453, 0.6356], ["Ga", 0.3719, 0.9119, 0.7231], ["Ga", 0.8329, 0.8342, 0.6445], ["O", 0.0804, 0.6307, 0.678], ["O", 0.9448, 0.4501, 0.8799], ["La", 0.3896, 0.3786, 0.7377], ["O", 0.3576, 0.217, 0.7738], ["O", 0.5095, 0.011, 0.6338], ["O", 0.0331, 0.3382, 0.7936], ["O", 0.0214, 0.3426, 0.6722], ["O", 0.1504, 0.851, 0.8128], ["O", 0.2261, 0.2492, 0.9109], ["O", 0.648, 0.9579, 0.9185], ["O", 0.1461, 0.2588, 0.7373], ["O", 0.7897, 0.8123, 0.6818], ["O", 0.5807, 0.4155, 0.9122], ["La", 0.0548, 0.7207, 0.8585], ["Ga", 0.0293, 0.8079, 0.9398], ["O", 0.3319, 0.154, 0.962], ["Ga", 0.1175, 0.3125, 0.8252], ["O", 0.2163, 0.889, 0.6351], ["Ga", 0.3966, 0.0586, 0.6559], ["Ga", 0.8214, 0.997, 0.9432], ["O", 0.6064, 0.0952, 0.8687], ["O", 0.3451, 0.8059, 0.9198], ["Ga", 0.0829, 0.1419, 0.8851], ["O", 0.6733, 0.4656, 0.8058], ["O", 0.0767, 0.0055, 0.8601], ["O", 0.6648, 0.8334, 0.9613]]}, "definitions": "The barrier for holes is the channel's valence edge less the insulator's, and that for electrons is the insulator's conduction edge less the channel's. By our own rule, the glass's valence edge passes over one filled level for every 20 anions, which in oxides usually puts it 0.2 to 0.7 eV under the highest, and with nitrogen can put it further. Its conduction edge passes over up to as many empty levels that are spread over fewer than ten atoms.", "run_times": ["r²SCAN and HSE06 on the channel's crystal (4 atoms): 11 s on 16 vCPUs (Intel Xeon).", "melt, quench and vibrations of the glass with PET-MAD, 6 runs (115 atoms): 2,805 to 3,115 s each on 4 vCPUs (AMD EPYC).", "r²SCAN relaxation of the glass in the DFT code, 6 runs (115 atoms): 160 to 260 s each on 16 vCPUs (AMD EPYC, Intel Xeon).", "levels of the glass in the DFT code, once with HSE06 and twice with dielectric-dependent PBE0, 6 runs (115 atoms): 448 to 508 s each on 16 vCPUs (AMD EPYC).", "melt and quench of the insulator on the channel with PET-MAD, 10 runs (302 atoms): 1,049 to 3,264 s each on 16 vCPUs (AMD EPYC, Intel Xeon).", "r²SCAN relaxation of the stack in the DFT code, 10 runs (392 atoms): 477 to 1,492 s each on 16 vCPUs (AMD EPYC, Intel Xeon)."]}